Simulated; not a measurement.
{"formula": "MnV2S4", "space_group": "C2/m", "property": "magnetic ground state among collinear orders", "method": {"name": "r²SCAN", "program": "dft", "known_error": "On insulators without a U in our tests, it told rightly whether a magnet has a net moment or is an antiferromagnet in 124 of 135, missed measured ordered moments by 0.4 μB on average, and gave an order to 9 of 22 that really have none. Its competing phases and elements may have used any of our builds. Put on one zero, their energies agreed within 0.13 meV per atom in nine of ten, but about one magnetic run in fifty ended in another state."}, "notes": ["The moments are spins alone, and a site's is that within a sphere whose radius is about 0.4 of its atom's shortest bond.", "A label such as S1 counts that element's sites, in the structure's order."], "caution": "Some of these results are doubtful; see the notes after them.", "values": {"magnetic_order": "ferrimagnetic", "kind_of_order_is_decided_in_this_method": true, "net_moment_μB_per_formula_unit": 1.0, "magnetisation_T": 0.096, "site_moments_μB": {"Mn": 4.21, "V": -1.59, "S1": 0.09, "S2": 0.08}, "list_of_orders": [{"order": "the ground state's order (spins opposed in all of the Mn–V pairs at 3.03 Å, none of the V–V pairs at 3.09 Å and all of the Mn–V pairs at 4.63 Å)", "energy_meV_per_magnetic_atom": -63}, {"order": "spins opposed in all of the Mn–V pairs at 3.03 Å, half of the V–V pairs at 3.09 Å and none of the Mn–V pairs at 4.63 Å", "energy_meV_per_magnetic_atom": -4.5}, {"order": "parallel spins", "energy_meV_per_magnetic_atom": 0}]}, "structure": {"cell": {"a": 12.889, "b": 3.509, "c": 5.915, "beta": 114.91}, "sites": [["Mn", "2a", 0, 0, 0], ["V", "4i", 0.2572, 0, 0.2925], ["S", "4i", 0.1232, 0, 0.4636], ["S", "4i", 0.3583, 0, 0.0146]], "relaxed_in": "r²SCAN", "starting_structure": "a calculated one from the Alexandria database"}, "ground_state": {"method": "r²SCAN", "program": "dft", "energy_above_hull_meV_per_atom": 1}, "notes_on_the_results": {"notes": ["By their coarse meshes of k-points, the list's energies can be several meV off.", "Spins are opposed in all of the Mn–V pairs at 3.03 Å and in none of the V–V pairs at 3.09 Å.", "This is the lowest state found from 24 collinear starts. The list's distances and energies, per Mn or V atom, are from rougher runs with fewer k-points, on one structure close to the final one. With the two compared states relaxed and with the full k-points, this state lies 55 meV per Mn or V atom below parallel spins. The list leaves out further states, from +14.6 up.", "Calculated moments can open a gap as narrow as this crystal's in one that is really a metal, as r²SCAN's do in TaSe₂, though a real gap may also be wider."]}}